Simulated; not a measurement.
{"formula": "ThP2O7", "space_group": "Pa-3", "property": "Seebeck coefficient against doping and temperature", "of": {"carriers": "holes"}, "method": {"name": "Boltzmann equation at a constant relaxation time, on HSE06's bands with spin–orbit coupling, as our own script fitted them to its levels and r²SCAN's", "program": "The DFT code and BoltzTraP2 26.3.1", "known_error": "In our only tests with gaps over 1 eV in r²SCAN, on three oxides and TiCoSb, whose gaps reach 2.2 eV, it fell short of all 14 measured coefficients, typically by a third. Our checks add no k-points between the lines that a note describes, so a value can occasionally be off by several times what they show, above all where many bands cross near an edge, as in a supercell."}, "notes": ["Each mass is that of one parabolic band with as many holes and the same conductivity or Seebeck coefficient.", "While one sign of carrier conducts, the coefficient depends on how the relaxation time changes with energy, and not on its length. The second set of values has scattering in proportion to the density of states, which in doped crystals missed measurements by more, nearly always falling short, and sometimes had the wrong sign.", "Doping only moves the Fermi level in the static crystal's bands, which is crude at 10²¹ per cm³. Phonon drag and polarons are left out, and whether the crystal can be so doped or so heated isn't calculated.", "The remaining notes are on the crystal's structure and ground state.", "A real form can lie above another if it is made at high pressure or temperature. DFT can also misrank two forms, as r²SCAN puts rutile above anatase, and hcp Co above bcc.", "The gap in r²SCAN is typically 20 to 30% too narrow, by our tests."], "caution": "Some of these results are doubtful; see the notes after them.", "values": {"net_doping_per_cm3": [1e+18, 1e+19, 1e+20, 1e+21], "seebeck_coefficient_microvolt_per_K": {"300 K": [792, 594, 395, 194], "600 K": [830, 632, 433, 233], "900 K": [861, 663, 464, 265]}, "seebeck_coefficient_with_scattering_by_density_of_states_microvolt_per_K": {"300 K": [807, 608, 410, 214], "600 K": [849, 651, 452, 252], "900 K": [876, 677, 479, 280]}, "conductivity_over_relaxation_time_1e18_per_ohm_m_s": {"300 K": [0.0021, 0.021, 0.2, 1.9], "600 K": [0.0013, 0.013, 0.13, 1.2], "900 K": [0.001, 0.01, 0.1, 0.96]}, "fermi_level_below_the_valence_band_top_eV": {"300 K": [-0.2, -0.14, -0.08, -0.02], "600 K": [-0.43, -0.31, -0.19, -0.07], "900 K": [-0.68, -0.5, -0.32, -0.14]}, "conductivity_mass_in_electron_masses": {"300 K": [14, 14, 14, 15], "600 K": [21, 21, 21, 23], "900 K": [28, 28, 28, 29]}, "seebeck_mass_in_electron_masses": {"300 K": [10, 10, 10, 9.1], "600 K": [6.8, 6.8, 6.7, 6.3], "900 K": [5.7, 5.7, 5.7, 5.5]}, "highest_power_factor_over_relaxation_time_1e10_W_per_m_K2_s": {"300 K": 7.1, "600 K": 6.7, "900 K": 6.7}, "doping_at_that_power_factor_per_cm3": {"300 K": 1e+21, "600 K": 1e+21, "900 K": 1e+21}, "seebeck_coefficient_at_that_power_factor_microvolt_per_K": {"300 K": 194, "600 K": 233, "900 K": 265}, "gap_of_these_bands_eV": 7.34}, "structure": {"cell": {"a": 8.983}, "sites": [["Th", "4a", 0, 0, 0], ["P", "8c", 0.3988, 0.3988, 0.3988], ["O", "4b", 0.5, 0.5, 0.5], ["O", "24d", 0.0557, 0.7392, 0.4291]], "relaxed_in": "r²SCAN", "starting_structure": "a calculated one from the Materials Project"}, "ground_state": {"method": "r²SCAN", "program": "dft", "energy_above_hull_meV_per_atom": 19, "magnetic_order": "none"}, "notes_on_the_results": {"notes": ["The holes are so heavy that they may hop rather than move in bands, which the calculation assumes.", "The bands are r²SCAN's, corrected by a fit to HSE06's own levels at 24 k-points. Near the edges the fit misses a point that is left out of it by about 17 meV, on average.", "The bands have a gap of 7.34 eV, against a gap of 6.07 eV in r²SCAN with spin–orbit coupling. HSE06 places f bands only roughly, so these results would be unreliable if the narrow f bands of Th lay near a band edge, which this calculation doesn't tell.", "Within 0.3 eV of their top, the valence bands have maxima at X (3 valleys, shared by 2 bands), at M (one valley, 0.04 eV lower), at M (3 valleys, 0.08 eV lower), at Γ (one valley, 0.15 eV lower) and further off at other points. Valleys with a barrier of under 15 meV between them count as one. Where two bands cross, the interpolation can make the crossing look like a valley.", "The sums count the calculated bands' states within 1.2 eV of the band edges, with BoltzTraP2's limit on the Fermi function's argument (fd._FD_XMAX) set to 60. For the second set, our script finds the mean squared velocity at each energy in bins of 0.005 meV, on up to eight randomly shifted k-meshes.", "BoltzTraP2 interpolated the bands from 87 k-points that symmetry leaves distinct, and misses further points near the edges by about 1 meV. The crystal's lattice planes lie up to 9.0 Å apart, so each k-point near a band edge was put on a line of 12 across the zone, at right angles to those planes. As a check, the sums were repeated with lines of half as many, with other random shifts. That changes the given tables of Seebeck coefficients and conductivities by 3% or less, with a coefficient's size taken as at least 86 μV/K and at most 500.", "The highest power factor is sought among the dopings of 10¹⁷ to 10²¹ per cm³ that give the coefficient the carriers' own sign, and leave the Fermi level within 0.5 eV of the gap. At 300, 600 and 900 K it is still rising at one of those limits.", "The remaining notes are on the crystal's structure and ground state.", "Another structure of this formula, one built by analogy with a form of UP₂O₇, in space group P2_12_12_1, lies 7 meV per atom below the crystal."]}, "run_times": {"this_property": ["r²SCAN+SOC single point with band energies, 5 runs (40 atoms, 3×3×3 k-mesh): from 23 s (bands at 4 k-points) to 1.7 min (bands at 26 k-points) on 16 vCPUs (Intel Xeon), summing to 3.8 min.", "Gaussian-process model of a hybrid's correction to the bands, 4 runs: 1 to 2 s each on 4 vCPUs (AMD EPYC), summing to 6 s.", "HSE06+SOC single point with band energies, 4 runs (40 atoms, 2×2×2 k-mesh, light settings): from 97 s (bands at 4 k-points) to 3.2 min (bands at 6 k-points) on 32 vCPUs (Intel Xeon), summing to 11 min.", "r²SCAN+SOC single point with band energies, 2 runs (40 atoms, 3×3×3 k-mesh): 2.7 min (bands at 36 k-points) and 8.6 min (bands at 35 k-points) on 16 vCPUs (Intel Xeon).", "BoltzTraP2, band interpolation and Boltzmann transport, 2 runs (40 atoms, 41 bands): 33 s (55 irreducible k-points) and 34 s (87 irreducible k-points) on 4 vCPUs (AMD EPYC).", "BoltzTraP2, band interpolation and search for valleys (40 atoms, 41 bands, 22 irreducible k-points): 3 s on 4 vCPUs (AMD EPYC).", "Together these used 9.7 vCPU-hours."]}}